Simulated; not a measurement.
{"formula": "SrPdF4", "space_group": "Fddd", "property": "spin–orbit splittings at the band edges", "method": {"name": "r²SCAN with spin–orbit coupling", "program": "dft", "known_error": "In our tests on 11 semiconductors with no atom heavier than tellurium, r²SCAN's split-off energies were typically 5% under the measured ones (in Carrier and Wei, arXiv:cond-mat/0403409), while its gaps are usually too narrow, and its spin splittings have had only one test against measurement (Sakano et al., arXiv:1205.3005)."}, "notes": ["The bands, and so the gap, were made self-consistent with spin–orbit coupling, with no atom moved.", "The crystal has an inversion, which with time reversal keeps every level twofold, so no band's spins are split.", "Coordinates of k are in the reciprocal axes of the conventional cell.", "The remaining notes are on the crystal's structure and ground state.", "In our tests on compounds of Rh, Ir, Pd, Pt or Au with oxygen or a halogen, the gap in r²SCAN was typically 30 to 50% narrower than HSE06's, which may itself be too wide."], "caution": "The crystal's structure or ground state is in some doubt; see the notes after the results.", "values": {"r²SCAN_gap_without_the_coupling_eV": 1.38, "r²SCAN_gap_with_the_coupling_eV": 1.35, "valence_top_at": "near k = (0.08, 0, 1)", "conduction_bottom_at": "near k = (0, 0.5, 0)", "valence_spin_splitting_meV": 0, "valence_spin_splitting_coefficient_α_eV_Å": 0, "conduction_spin_splitting_meV": 0, "conduction_spin_splitting_coefficient_α_eV_Å": 0}, "structure": {"origin_choice": 2, "cell": {"a": 7.092, "b": 8.965, "c": 11.418}, "sites": [["Sr", "8a", 0.125, 0.125, 0.125], ["Pd", "8b", 0.125, 0.125, 0.625], ["F", "32h", 0.0819, 0.3503, 0.9937]], "relaxed_in": "r²SCAN", "starting_structure": "a calculated one from the Alexandria database"}, "ground_state": {"method": "r²SCAN", "program": "dft", "energy_above_hull_meV_per_atom": 74, "magnetic_order": "none"}, "notes_on_the_results": {"notes": ["Without the coupling, neither edge is a threefold level that lies clear of the other bands, so no split-off energy is given.", "The remaining notes are on the crystal's structure and ground state.", "The crystal lies 74 meV per atom above another structure of this formula, one from the Materials Project in space group I4/mcm."]}, "run_times": {"this_property": ["r²SCAN+SOC single point with band energies (12 atoms, 4×4×4 k-mesh, with a search for the band edges over many further k-points): 11 s on 16 vCPUs (AMD EPYC)."]}}